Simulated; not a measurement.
{"material": "amorphous SiO₂/largely crystalline HfO₂ with an oxide layer of 50% Gd and 50% Sm", "family": "dipole layers between amorphous silica and largely crystalline hafnia", "design": {"dopant": "Sm", "codopant": "Gd", "share": 50}, "added_cations_1e14_per_cm2": {"Gd": 3.63, "Sm": 3.63}, "method": "Learned potentials made this structure. NEP89 quenched the two films, and PET-MAD relaxed them, and then, with every mass set to 25 u, melted the middle of the stack at 5000 K, held it at 3200 K for 4.5 ps, cooled it to 1400 K in 9 ps and then to 100 K, and relaxed it. r²SCAN in VASP at 420 eV (PAW, Γ point, dipole correction) then relaxed it for up to 12 steps, towards 0.12 eV/Å. Atoms tagged 0 stayed where the potentials put them, and those tagged 2 moved as one body. A threshold shift is the vacuum step of a blank, which is the same stack with a layer of HfO₂, less this stack's. The learned potential is poor for open 4f shells, so it melted Y in place of Gd, and only the DFT relaxation tells the two apart. There Gd is trivalent, with its 4f electrons held in the core, so their levels are left out of the gap. The learned potential is poor for open 4f shells, so it melted Y in place of Sm, and only the DFT relaxation tells the two apart. There Sm is trivalent, with its 4f electrons held in the core, so their levels are left out of the gap. Our DFT code has no PAW file of Eu, Gd or Yb with 4f in the core, so VASP calculated these cells. The undoped ones are our DFT code's.", "check_against_measurements": "This method missed its check: for six elements, differences between mean shifts were 0.32 V off, where 0.25 was allowed and predicting no change gives 0.44. That supports a large change's direction, and not its size. The other quantities are unchecked. Measured with Gd alone, in other stacks: about −0.35 V from a cap of unknown dose, though +0.11 V without the gate's silicon overlayer (Caraveo-Frescas et al., Applied Physics Letters, 2012). No measured shift was compared for Sm.", "limits": "There is no silicon channel, gate metal or fixed charge, and the layer was put at the interface by hand. The potentials have no explicit long-range electrostatics. PET-MAD's energies favour large dipoles more than r²SCAN's do, so it probably exaggerates differences between layers. The slab's free faces can set its gap. The melt's height is fixed by an assumed volume for each oxide, which the added thickness mostly repeats.", "note": "This is one small glass. Its step scatters from glass to glass by 0.6 to 1.2 V, depending on the layer, so only the mean of many is a prediction. A state's shares are of its weight inside VASP's PAW spheres, and another division would give other shares.", "caution": "Some of these results are doubtful; see the notes after them.", "zero_of_the_shifts": "The blank only adds HfO₂ to HfO₂, which should shift nothing, yet its vacuum step lies 0.26 ± 0.05 V from that of the stack with no layer, for an unknown cause. So the zero of these shifts is unsure by about that much, and those from the blank were mostly more negative than the measured ones.", "threshold_shift_of_all_cells_V": {"mean": -0.564, "standard_error": 0.083, "cells": 127, "mean_from_the_stack_with_no_layer": -0.296}, "r2SCAN": {"vacuum_step_hafnia_less_silica_eV": -0.11, "slab_gap_eV": 3.898, "highest_filled_state_shares": {"O": 0.9, "Si": 0.0, "Hf": 0.05, "Sm": 0.01, "Gd": 0.04}, "lowest_empty_state_shares": {"O": 0.42, "Si": 0.18, "Hf": 0.02, "Sm": 0.15, "Gd": 0.23}, "threshold_shift_V": -1.567, "largest_force_left_eV_per_angstrom": 0.413, "dopants": {"Gd": {"effective_coordination_number": 4.31, "oxygen_bond_angstrom": 2.25, "share_of_its_oxygens_on_Si": 0.5, "share_of_its_oxygens_on_Hf": 0.56}, "Sm": {"effective_coordination_number": 5.37, "oxygen_bond_angstrom": 2.325, "share_of_its_oxygens_on_Si": 0.52, "share_of_its_oxygens_on_Hf": 0.52}}, "Si_O_Si_bridges": 39, "oxygens_on_one_Si": 18, "O_O_bonds": 0}, "structure_from_the_learned_potentials": {"cell_angstrom": [10.5, 10.5, 29.0], "elements": "O O O O Si O O Si Si Si O O Si O O O O Si Si O O O O O Si Si O Si O O O O O Si Si Si O Si Si Si Si O O O O O O Si O O O O O O O O O O Si Si Si O O Si O O Si O O O Si O O O Hf O O Hf O O O Hf O O Hf O Hf Hf O O O O Hf Hf Hf O O O Hf Hf O O O O O O O Hf Hf Hf Hf O O Hf Hf O O O O Hf O O Hf Hf O Hf O Hf O O O Hf O O O O O O Hf O O O O O O O Sm O Sm O Sm Gd O O Gd O O O Sm Gd O O O Gd", "tags": "01001011111001110110111010011010100000000111001001101010000100000110111021211212122221222112111221122222221111111222111112112112121212122222121111111111111111111111", "positions_angstrom": [[6.782, 2.084, 7.31], [8.057, 8.487, 10.743], [2.41, 1.189, 8.107], [6.141, 0.869, 5.07], [2.467, 4.378, 11.205], [6.708, 7.78, 6.339], [5.882, 7.326, 11.807], [0.039, 0.793, 11.318], [10.212, 4.998, 9.633], [7.726, 8.382, 16.755], [3.588, 1.275, 13.987], [4.824, 8.987, 5.191], [7.979, 6.825, 6.757], [5.275, 0.677, 16.121], [4.542, 6.232, 9.623], [1.117, 4.527, 10.312], [10.348, 5.186, 7.992], [2.449, 0.394, 9.545], [8.434, 7.272, 9.674], [9.706, 1.882, 7.713], [1.431, 1.141, 10.522], [7.712, 8.359, 13.4], [9.772, 6.526, 10.164], [5.014, 4.557, 7.507], [5.318, 10.096, 10.38], [10.426, 5.354, 6.377], [1.465, 5.712, 5.925], [9.825, 4.156, 15.183], [2.146, 9.36, 9.142], [2.702, 5.34, 8.202], [6.349, 2.99, 12.38], [10.083, 3.88, 5.82], [9.069, 4.044, 10.229], [9.359, 0.531, 8.547], [7.016, 2.098, 5.697], [4.957, 0.007, 5.798], [5.346, 5.989, 5.249], [6.513, 0.741, 8.167], [1.21, 9.049, 7.83], [5.143, 7.518, 5.858], [9.977, 2.309, 6.166], [7.051, 6.402, 9.723], [10.202, 1.861, 12.51], [2.573, 3.136, 12.252], [9.336, 6.486, 5.881], [7.905, 10.429, 8.185], [3.825, 0.291, 10.506], [2.366, 6.455, 7.076], [0.948, 1.643, 5.831], [6.046, 9.926, 11.832], [6.058, 0.884, 9.701], [7.331, 5.355, 6.946], [0.906, 4.24, 14.627], [8.602, 1.874, 5.357], [3.732, 3.897, 10.083], [1.222, 7.476, 7.621], [6.362, 3.542, 5.297], [3.753, 7.246, 6.721], [2.174, 0.802, 6.511], [5.689, 7.124, 10.195], [5.979, 4.816, 6.227], [10.334, 9.829, 8.106], [5.356, 10.391, 7.396], [4.13, 4.898, 8.824], [1.809, 9.721, 6.483], [2.704, 5.708, 12.071], [3.83, 0.488, 15.412], [3.577, 0.885, 5.691], [9.389, 0.888, 10.135], [0.807, 9.726, 17.822], [6.979, 8.546, 12.02], [8.545, 7.534, 8.076], [7.648, 5.621, 22.103], [9.371, 6.974, 20.222], [2.396, 6.74, 22.4], [4.018, 9.544, 17.9], [9.552, 5.225, 16.368], [9.398, 1.488, 22.401], [9.13, 8.1, 15.992], [7.646, 8.147, 21.911], [6.02, 9.521, 19.528], [4.146, 4.156, 23.5], [4.138, 2.9, 21.917], [5.897, 8.112, 23.863], [2.396, 1.491, 22.401], [2.36, 7.094, 16.423], [5.898, 6.738, 22.395], [4.146, 9.405, 23.498], [2.399, 5.306, 23.93], [0.309, 4.616, 18.783], [5.914, 1.631, 20.233], [0.643, 8.146, 21.914], [7.728, 8.453, 19.896], [2.423, 0.531, 18.38], [5.891, 5.539, 18.586], [5.9, 5.304, 23.923], [0.644, 2.897, 21.919], [0.064, 10.3, 15.271], [4.126, 3.098, 19.796], [5.898, 1.489, 22.4], [9.397, 2.861, 23.871], [2.394, 8.113, 23.869], [5.896, 0.053, 23.926], [2.398, 0.055, 23.927], [4.146, 0.374, 22.108], [7.646, 2.896, 21.916], [6.447, 5.27, 16.69], [0.705, 8.346, 16.323], [7.512, 2.884, 19.811], [9.36, 5.826, 18.263], [4.26, 7.9, 16.25], [7.504, 1.804, 18.088], [2.424, 4.161, 20.072], [0.646, 9.402, 23.498], [7.647, 9.401, 23.497], [9.398, 0.051, 23.928], [7.91, 4.682, 18.94], [5.84, 4.153, 20.092], [4.161, 1.66, 18.364], [0.761, 2.966, 19.834], [0.408, 7.258, 18.109], [7.647, 0.372, 22.109], [4.175, 8.405, 19.704], [5.866, 0.558, 18.082], [9.396, 8.11, 23.866], [0.584, 8.519, 19.75], [2.433, 7.069, 20.175], [7.648, 4.155, 23.496], [5.947, 7.009, 20.239], [9.396, 5.304, 23.925], [2.383, 9.55, 19.866], [0.647, 4.153, 23.503], [2.382, 1.65, 20.235], [5.896, 2.864, 23.868], [6.394, 7.958, 15.932], [0.647, 0.37, 22.108], [0.649, 5.619, 22.11], [2.396, 2.864, 23.873], [9.399, 6.738, 22.396], [4.138, 8.149, 21.914], [9.363, 9.568, 19.763], [4.146, 5.623, 22.109], [9.384, 2.148, 20.259], [4.423, 7.052, 18.176], [7.75, 7.38, 18.098], [0.796, 7.621, 14.371], [8.432, 3.29, 12.121], [7.663, 9.893, 17.298], [2.352, 5.709, 18.502], [2.522, 1.05, 16.247], [1.206, 1.874, 14.44], [2.276, 6.036, 14.141], [0.776, 1.807, 18.197], [4.436, 6.453, 14.815], [4.476, 2.116, 12.178], [3.552, 9.384, 15.159], [8.694, 4.484, 14.013], [9.822, 2.553, 15.631], [9.809, 8.97, 13.667], [9.53, 0.897, 17.195], [5.385, 8.664, 9.643], [4.183, 4.489, 18.25], [0.139, 9.845, 11.957], [6.603, 5.961, 14.824]]}, "structure_after_r2SCAN": {"cell_angstrom": [10.5, 10.5, 29.0], "elements": "O O O O Si O O Si Si Si O O Si O O O O Si Si O O O O O Si Si O Si O O O O O Si Si Si O Si Si Si Si O O O O O O Si O O O O O O O O O O Si Si Si O O Si O O Si O O O Si O O O Hf O O Hf O O O Hf O O Hf O Hf Hf O O O O Hf Hf Hf O O O Hf Hf O O O O O O O Hf Hf Hf Hf O O Hf Hf O O O O Hf O O Hf Hf O Hf O Hf O O O Hf O O O O O O Hf O O O O O O O Sm O Sm O Sm Gd O O Gd O O O Sm Gd O O O Gd", "tags": "01001011111001110110111010011010100000000111001001101010000100000110111021211212122221222112111221122222221111111222111112112112121212122222121111111111111111111111", "positions_angstrom": [[6.782, 2.084, 7.31], [8.077, 8.498, 10.696], [2.41, 1.189, 8.107], [6.141, 0.869, 5.07], [2.46, 4.37, 11.141], [6.708, 7.78, 6.339], [5.904, 7.331, 11.781], [0.136, 0.656, 11.204], [10.208, 4.982, 9.609], [8.065, 8.455, 16.513], [4.028, 1.467, 13.727], [4.824, 8.987, 5.191], [7.979, 6.825, 6.757], [5.768, 0.86, 15.827], [4.568, 6.222, 9.6], [1.102, 4.472, 10.273], [10.348, 5.186, 7.992], [2.49, 0.374, 9.527], [8.455, 7.262, 9.67], [9.706, 1.882, 7.713], [1.484, 1.192, 10.456], [7.803, 8.28, 13.326], [9.782, 6.499, 10.162], [5.014, 4.557, 7.507], [5.338, 10.079, 10.384], [10.426, 5.354, 6.377], [1.465, 5.712, 5.925], [10.147, 4.31, 15.013], [2.179, 9.349, 9.112], [2.702, 5.34, 8.202], [6.461, 3.306, 12.306], [10.083, 3.88, 5.82], [9.066, 4.005, 10.131], [9.359, 0.531, 8.547], [7.016, 2.098, 5.697], [4.957, 0.007, 5.798], [5.346, 5.989, 5.249], [6.513, 0.741, 8.167], [1.21, 9.049, 7.83], [5.143, 7.518, 5.858], [9.977, 2.309, 6.166], [7.071, 6.395, 9.708], [10.3, 1.548, 12.524], [2.584, 3.137, 12.191], [9.336, 6.486, 5.881], [7.905, 10.429, 8.185], [3.852, 0.265, 10.474], [2.366, 6.455, 7.076], [0.948, 1.643, 5.831], [6.116, 9.925, 11.805], [6.053, 0.906, 9.703], [7.331, 5.355, 6.946], [1.207, 4.406, 14.422], [8.602, 1.874, 5.357], [3.75, 3.848, 10.034], [1.222, 7.476, 7.621], [6.362, 3.542, 5.297], [3.753, 7.246, 6.721], [2.174, 0.802, 6.511], [5.708, 7.12, 10.177], [5.979, 4.816, 6.227], [10.334, 9.829, 8.106], [5.356, 10.391, 7.396], [4.13, 4.898, 8.824], [1.809, 9.721, 6.483], [2.808, 5.739, 11.853], [4.351, 0.606, 15.092], [3.577, 0.885, 5.691], [9.406, 0.892, 10.124], [1.227, 9.862, 17.599], [7.021, 8.532, 11.99], [8.545, 7.534, 8.076], [8.085, 5.755, 21.75], [9.792, 7.118, 19.908], [2.833, 6.874, 22.047], [4.467, 9.646, 17.552], [9.941, 5.44, 16.141], [9.835, 1.623, 22.048], [9.468, 8.233, 15.746], [8.083, 8.281, 21.558], [6.398, 9.653, 19.272], [4.583, 4.291, 23.147], [4.575, 3.034, 21.564], [6.333, 8.247, 23.51], [2.833, 1.626, 22.048], [2.726, 7.394, 16.111], [6.335, 6.873, 22.042], [4.582, 9.54, 23.144], [2.836, 5.44, 23.576], [0.679, 4.725, 18.522], [6.349, 1.762, 19.899], [1.08, 8.281, 21.56], [8.125, 8.616, 19.571], [2.875, 0.637, 18.074], [6.314, 5.648, 18.27], [6.336, 5.439, 23.57], [1.081, 3.032, 21.565], [0.408, 10.417, 15.116], [4.559, 3.217, 19.462], [6.334, 1.623, 22.046], [9.834, 2.996, 23.518], [2.831, 8.248, 23.516], [6.333, 0.187, 23.573], [2.834, 0.189, 23.574], [4.583, 0.508, 21.754], [8.083, 3.031, 21.562], [6.882, 5.356, 16.4], [1.029, 8.534, 16.073], [7.934, 3.02, 19.486], [9.767, 5.971, 18.054], [4.652, 8.066, 15.968], [7.892, 1.932, 17.78], [2.863, 4.252, 19.723], [1.083, 9.536, 23.145], [8.084, 9.536, 23.143], [9.834, 0.186, 23.575], [8.316, 4.8, 18.638], [6.267, 4.272, 19.78], [4.583, 1.762, 18.055], [1.21, 3.076, 19.501], [0.786, 7.408, 17.811], [8.084, 0.506, 21.756], [4.608, 8.507, 19.386], [6.276, 0.685, 17.803], [9.833, 8.244, 23.513], [1.024, 8.656, 19.444], [2.847, 7.196, 19.855], [8.085, 4.289, 23.143], [6.374, 7.136, 19.913], [9.832, 5.438, 23.572], [2.848, 9.66, 19.544], [1.084, 4.288, 23.149], [2.815, 1.756, 19.914], [6.332, 2.999, 23.514], [6.731, 8.032, 15.72], [1.084, 0.505, 21.755], [1.086, 5.753, 21.756], [2.832, 2.998, 23.52], [9.835, 6.872, 22.043], [4.575, 8.283, 21.56], [9.781, 9.69, 19.419], [4.582, 5.757, 21.755], [9.82, 2.238, 19.856], [4.844, 7.156, 17.863], [8.124, 7.456, 17.842], [1.092, 7.829, 14.118], [8.603, 3.213, 12.108], [8.001, 9.947, 17.116], [2.764, 5.816, 18.118], [2.997, 1.019, 15.953], [1.579, 1.988, 14.274], [2.566, 6.206, 13.966], [1.302, 1.974, 17.832], [4.744, 6.564, 14.572], [4.672, 2.347, 11.904], [4.214, 9.521, 14.714], [8.988, 4.592, 13.854], [10.137, 2.722, 15.478], [9.951, 9.118, 13.49], [9.921, 1.028, 17.088], [5.407, 8.662, 9.622], [4.654, 4.571, 17.911], [0.34, 9.643, 11.572], [6.909, 6.015, 14.489]]}, "notes_on_the_results": {"known_limit": "Where our DFT code holds a lanthanide's 4f shell in the core, it uses pslibrary's PAW files with an added f projector. That projector was set by agreement with VASP, so a repeat in VASP isn't wholly independent. "}, "run_times": ["melt and quench of 2 cells with the learned potential PET-MAD, 64 runs (164 atoms): 3,923 to 6,856 s each on 4 vCPUs (AMD EPYC).", "r²SCAN relaxation in VASP, 127 runs (164 atoms): 1,276 to 7,498 s each on 16 vCPUs (AMD EPYC, Intel Xeon).", "HSE06 single point in VASP, 4 runs (164 atoms): 1,474 to 2,266 s each on 16 vCPUs (AMD EPYC)."]}